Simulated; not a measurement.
{"series": "Exchange of hydroxide, oxide or water for C₂H₅NO₂, to give Ta(V) with n × glycinate, at a net charge of −1", "what_changes": "the number of ligands, n", "about": "These values are gathered from the members' own records, and the series may have further members that aren't given here. A pair of members is compared in the methods that have both. The methods disagree on it if two put it in opposite orders, each by more than any stated margin, and it's otherwise too close to tell if one is within that margin. Signs are counted likewise. A percentage is null where the mean size is within the margin. Agreement between methods doesn't show that they're right.", "quantities": [{"quantity": "log₁₀ K of exchange, with 12 outer waters", "methods_and_checks": ["Single points in def2-TZVPD and SMD water, with any CCSD(T) in a local approximation (DLPNO) and near its basis limit, on B3LYP-D4's structures and vibrations of the lowest forms that a learned potential proposed, at 25 °C. Any CCSD(T) has ωB97M-V's outer waters. All methods share their arrangements, which scatter by about 6 kJ/mol a solute, so small differences between members may be chance. We found too few measured constants of this sort to check it. As a rough guide, this is the check of our binding constants. Against 553 binding constants that were measured, or follow from measured constants, ωB97M-V's values with 12 outer waters were 2.5 powers of ten off on average (50% of their mean size), with a mean error of +1.8.", "The local approximation can err more for a metal's oxo ions than for other species. On seven such reactions it was within 0.04 eV of canonical CCSD(T) for four, and off by 1.0, 2.2 and 2.3 powers of ten for the rest, the last being for HMnO₄'s pKa with no outer waters, which it puts at −2.0 against the canonical −4.3 (about 50% off)."], "members": [{"member": "n = 1", "note": "[TaO(OH)₄(H₂O)]⁻ + C₂H₅NO₂ ⇌ [TaO(C₂H₄NO₂)(OH)₃]⁻ + 2 H₂O.", "ωB97M-V": 3.8, "PBE0-D3(BJ)": 4.6, "r²SCAN-D4": 3.2, "CCSD(T)": 4.2}, {"member": "n = 2", "note": "[TaO(C₂H₄NO₂)(OH)₃]⁻ + C₂H₅NO₂ ⇌ [TaO(C₂H₄NO₂)₂(OH)₂]⁻ + H₂O.", "ωB97M-V": 1.8, "PBE0-D3(BJ)": -0.9, "r²SCAN-D4": -0.3, "CCSD(T)": 1.8}], "agreement": {"margin": 0.5, "all methods": {"on_each_member's_sign": {"agree": 1, "disagree": 1}, "on_each_pair's_order": {"agree": 1, "disagree": 0}}, "PBE0-D3(BJ) against ωB97M-V": {"on_each_member's_sign": {"agree": 1, "disagree": 1}, "on_each_pair's_order": {"agree": 1, "disagree": 0}, "mean_difference": -0.95, "mean_absolute_difference_as_percent_of_the_mean_size": 62.5, "mean_absolute_difference_in_changes_between_members_as_percent_of_their_mean_size": 175.0}, "r²SCAN-D4 against ωB97M-V": {"on_each_member's_sign": {"agree": 1, "disagree": 0, "too_close_to_tell": 1}, "on_each_pair's_order": {"agree": 1, "disagree": 0}, "mean_difference": -1.35, "mean_absolute_difference_as_percent_of_the_mean_size": 48.2, "mean_absolute_difference_in_changes_between_members_as_percent_of_their_mean_size": 75.0}, "CCSD(T) against ωB97M-V": {"on_each_member's_sign": {"agree": 2, "disagree": 0}, "on_each_pair's_order": {"agree": 1, "disagree": 0}, "mean_difference": 0.2, "mean_absolute_difference_as_percent_of_the_mean_size": 7.1, "mean_absolute_difference_in_changes_between_members_as_percent_of_their_mean_size": 20.0}}}, {"quantity": "log₁₀ K of exchange, with no outer waters", "methods_and_checks": ["Single points in def2-TZVPD and SMD water, with any CCSD(T) in a local approximation (DLPNO) and near its basis limit, on B3LYP-D4's structures and vibrations of the lowest forms that a learned potential proposed, at 25 °C. Each species' form was chosen by ωB97M-V, allowing for outer waters, and so needn't be its lowest without them, or in another method. We found too few measured constants of this sort to check it. As a rough guide, this is the check of our binding constants. Against 553 binding constants that were measured, or follow from measured constants, ωB97M-V's values with no outer waters were 9.3 powers of ten off on average (185% of their mean size), with a mean error of +9.3.", "The local approximation can err more for a metal's oxo ions than for other species. On seven such reactions it was within 0.04 eV of canonical CCSD(T) for four, and off by 1.0, 2.2 and 2.3 powers of ten for the rest, the last being for HMnO₄'s pKa with no outer waters, which it puts at −2.0 against the canonical −4.3 (about 50% off)."], "members": [{"member": "n = 1", "note": "[TaO(OH)₄(H₂O)]⁻ + C₂H₅NO₂ ⇌ [TaO(C₂H₄NO₂)(OH)₃]⁻ + 2 H₂O.", "ωB97M-V": 6.8, "PBE0-D3(BJ)": 6.8, "r²SCAN-D4": 5.3, "LC-ωPBE-D3(BJ)": 7.4, "CCSD(T)": 7.3}, {"member": "n = 2", "note": "[TaO(C₂H₄NO₂)(OH)₃]⁻ + C₂H₅NO₂ ⇌ [TaO(C₂H₄NO₂)₂(OH)₂]⁻ + H₂O.", "ωB97M-V": -0.2, "PBE0-D3(BJ)": -1.0, "r²SCAN-D4": -1.3, "LC-ωPBE-D3(BJ)": -0.4, "CCSD(T)": -0.2}], "agreement": {"margin": 0.5, "all methods": {"on_each_member's_sign": {"agree": 1, "disagree": 0, "too_close_to_tell": 1}, "on_each_pair's_order": {"agree": 1, "disagree": 0}}, "PBE0-D3(BJ) against ωB97M-V": {"on_each_member's_sign": {"agree": 1, "disagree": 0, "too_close_to_tell": 1}, "on_each_pair's_order": {"agree": 1, "disagree": 0}, "mean_difference": -0.4, "mean_absolute_difference_as_percent_of_the_mean_size": 11.4, "mean_absolute_difference_in_changes_between_members_as_percent_of_their_mean_size": 11.4}, "r²SCAN-D4 against ωB97M-V": {"on_each_member's_sign": {"agree": 1, "disagree": 0, "too_close_to_tell": 1}, "on_each_pair's_order": {"agree": 1, "disagree": 0}, "mean_difference": -1.3, "mean_absolute_difference_as_percent_of_the_mean_size": 37.1, "mean_absolute_difference_in_changes_between_members_as_percent_of_their_mean_size": 5.7}, "LC-ωPBE-D3(BJ) against ωB97M-V": {"on_each_member's_sign": {"agree": 1, "disagree": 0, "too_close_to_tell": 1}, "on_each_pair's_order": {"agree": 1, "disagree": 0}, "mean_difference": 0.2, "mean_absolute_difference_as_percent_of_the_mean_size": 11.4, "mean_absolute_difference_in_changes_between_members_as_percent_of_their_mean_size": 11.4}, "CCSD(T) against ωB97M-V": {"on_each_member's_sign": {"agree": 1, "disagree": 0, "too_close_to_tell": 1}, "on_each_pair's_order": {"agree": 1, "disagree": 0}, "mean_difference": 0.25, "mean_absolute_difference_as_percent_of_the_mean_size": 7.1, "mean_absolute_difference_in_changes_between_members_as_percent_of_their_mean_size": 7.1}}}, {"quantity": "the product's shortest bond from the centre to that ligand, in Å", "methods_and_checks": ["B3LYP-D4 in C-PCM water, with no outer waters. Each species' form was chosen by ωB97M-V, allowing for outer waters, and so needn't be its lowest without them, or in another method."], "members": [{"member": "n = 1", "note": "In [TaO(C₂H₄NO₂)(OH)₃]⁻.", "B3LYP-D4": 2.247}, {"member": "n = 2", "note": "In [TaO(C₂H₄NO₂)₂(OH)₂]⁻.", "B3LYP-D4": 2.157}]}]}